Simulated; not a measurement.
{"formula": "Y4SnSb3", "space_group": "Pm-3m", "property": "Mössbauer parameters", "of": {"nucleus": "121Sb"}, "method": {"name": "r²SCAN+rVV10", "program": "dft", "known_error": "In our tests its isomer shifts missed 16 measured ones by 0.5 mm/s on average, and its quadrupole couplings missed 83 measured ones of various elements, three of them Sb's, by 10% in the median."}, "notes": ["The parameters are for atoms at rest. Velocities are for the γ ray of 37.13 keV. The coupling is eQVzz, for the ground level's tabulated quadrupole moment Q of −543 mb (Stone, IAEA, INDC(NDS)-0833, 2021).", "The isomer shift is against InSb, from the density at the nucleus by a straight line that is fitted to the measured shifts of 16 sites. In our tests that line put InSb itself at +0.47 mm/s, and not at zero. How well it ranks similar crystals hasn't been tested.", "Spin–orbit coupling is left out, which can move the gradients at and beside Sn and Sb. In our tests it moved some heavy elements' by next to nothing, and Bi's in Bi₂Se₃ by over half."], "structure": {"cell": {"a": 6.187}, "sites": [["Y", "1a", 0, 0, 0], ["Y", "3c", 0, 0.5, 0.5], ["Sn", "1b", 0.5, 0.5, 0.5], ["Sb", "3d", 0.5, 0, 0]], "relaxed_in": "r²SCAN+rVV10", "starting_structure": "a calculated one from the Alexandria database"}, "values": {"sites": {"Sb": {"isomer_shift_mm_per_s": 1.33, "quadrupole_coupling_mm_per_s": 0.78, "Vzz_1e21_V_per_m2": -1.77, "asymmetry": 0, "Vzz_axis": "along ⟨100⟩ (towards a neighbouring Y)"}}}, "ground_state": {"method": "r²SCAN+rVV10", "program": "dft", "energy_above_hull_meV_per_atom": 65, "magnetic_order": "none"}, "notes_on_the_results": {"notes": ["By Löwdin's projections, Sb's valence shell holds 1.54 s and 3.98 p electrons, of which the p orbital along the axis of Vzz holds 1.34 electrons, and the two across it 1.32 each on average. These counts move charge from anions to cations, so they compare only between sites with like neighbours, and to about 0.03 electron. In our tests an imbalance of under 0.2 electron followed the gradient poorly. In a few test crystals an s electron was worth about −19 mm/s of shift, and a p electron +1."]}, "run_times": {"this_property": ["r²SCAN+rVV10 single point with electric field gradients (8 atoms, 13×13×13 k-mesh): 9 s on 16 vCPUs (Intel Xeon).", "r²SCAN+rVV10 single point with electric field gradients (8 atoms, 864 k-points): 16 s on 4 vCPUs (AMD EPYC).", "r²SCAN+rVV10 single point (8 atoms, 500 k-points): 11 s on 4 vCPUs (Intel Xeon).", "Together these used 4.2 vCPU-minutes."]}}